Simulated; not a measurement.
{"material": "TiRh₃ on Ga₂AsP(001)", "family": "metallic compounds on III–V and II–VI semiconductors", "design": {"semiconductor": "Ga2AsP", "face": "(001)", "contact": "TiRh3"}, "name": "TiRh₃ on Ga₂AsP(001)", "semiconductor": "Ga2AsP", "semiconductor_face": "(001)", "contact": "TiRh3", "contact_structure": "relaxed from COD 1537861", "contact_space_group": "Pm-3m", "spin": "none, so any magnetic order is left out", "terminating_element": null, "segregated_element": null, "method": "Periodic cells of alternating semiconductor and contact, each with two interfaces and its own orientation of the contact, which takes the strain. The learned potential PET-MAD chose each cell's endings and arrangement. Our DFT code then relaxed all but the semiconductor's middle in r²SCAN (PAW, 480 eV). A barrier joins r²SCAN's Fermi level to the bulk's HSE06 band edges through the electrostatic potential in that middle, with spin–orbit coupling in the valence edge. It and the interface energy are means of the cell's two interfaces. The interface energy is against the bulk semiconductor and the strained contact, whose strain energy is the learned potential's, at the chemical potentials given, which are in the middle of any range that is left free, and against the pure element for any added atoms. That with no reservoir has each cell at the potentials that favour it least, of those that the two crystals allow with the difference between the two mixed elements held as given. A relaxation has settled once its forces are under 0.12 eV/Å and the next step promises under 0.03 eV, or once they are under 0.35 eV/Å and two steps have gained under 0.03 eV.", "check_against_measurements": {"summary": "This method failed its comparison with measurements on such contacts. Against 47 published barriers of cleanly laid contacts on III–V crystals, nearly all pure metals and two on an antimony-covered face, it was 0.30 eV off (root mean square), and 0.19 eV too low on average. The difference between two contacts on one crystal was 0.22 eV off, which is worse than the 0.17 eV of predicting none, though the difference between two semiconductors under one metal did beat that. These compounds, the ordered alloys and interface energies are unchecked. So these values are this method's, and aren't known to be a real contact's.", "properties": {}}, "notes": ["arsenic's chemical potential is against its layers as r²SCAN relaxed them, which lie much further apart than in grey arsenic", "every interface is clean and at 0 K; the search lets the outer 3 to 4 Å of each crystal mix, which for a reactive metal can take up most or all of the contact, as that may be only 11 Å thick", "the search is short and can miss the lowest arrangement, and the barriers have no image lowering or band bending", "the k-mesh is shifted to leave out the zone's centre, so states at a band's very edge aren't sampled; a negative barrier means that the Fermi level lies in the band, and its size is rough", "VASP supplied the band edges' small steps from the k-mesh to the true extrema, and the spin–orbit shift", "the two mixed elements' chemical potentials differ as the energies of formation of GaAs and GaP do, or as nearly as the contact allows", "Ga₂AsP is an ordered crystal, which stands for the alloy with equal parts"], "caution": "Some of these results are doubtful; see the notes after them.", "electron_barrier_eV": 1.13, "hole_barrier_eV": 0.67, "hse06_band_gap_eV": 1.81, "interface_energy_J_per_m2": 0.23, "interface_energy_with_no_reservoir_J_per_m2": 0.68, "values_are": "means over the cells", "cells_without_a_result": 0, "barrier_standard_error_eV": 0.09, "barrier_standard_error_is": "from these cells' scatter", "chemical_potentials_against_the_elements_eV": {"Ga": -0.44, "As": -0.44, "P": -0.59, "Ti": -1.35, "Rh": -0.45}, "cells": [{"contact_face": "(100)", "contact_strains_percent": [2.9, 2.9], "area_angstrom2": 61.8, "formula": "As20Ga36P20Rh40Ti16", "electron_barrier_eV": 0.96, "hole_barrier_eV": 0.85, "interface_energy_J_per_m2": 0.05, "rough_electron_barriers_at_the_semiconductors_upper_and_lower_faces_from_the_field_in_its_middle_eV": [0.88, 1.03], "k_mesh": [4, 4, 1], "largest_force_eV_per_angstrom": 0.08, "relaxation_settled": true, "thickest_mixed_layer_angstrom": 0.0, "contact_atoms": 56, "contact_atoms_over_3.6_angstrom_from_the_semiconductors": 32, "structure_from_the_learned_potential": {"lattice_angstrom": [[7.861, 0.0, 0.0], [0.0, 7.861, 0.0], [-0.002, -3.927, 39.51]], "species": ["Rh", "Rh", "Rh", "Rh", "Rh", "Rh", "Rh", "Rh", "Ti", "Ti", "Ti", "Ti", "Rh", "Rh", "Rh", "Rh", "P", "P", "P", "P", "Ga", "Ga", "Ga", "Ga", "As", "As", "As", "As", "Ga", "Ga", "Ga", "Ga", "P", "P", "P", "P", "Ga", "Ga", "Ga", "Ga", "As", "As", "As", "As", "Ga", "Ga", "Ga", "Ga", "P", "P", "P", "P", "Ga", "Ga", "Ga", "Ga", "As", "As", "As", "As", "Ga", "Ga", "Ga", "Ga", "P", "P", "P", "P", "Ga", "Ga", "Ga", "Ga", "As", "As", "As", "As", "Ga", "Ga", "Ga", "Ga", "P", "P", "P", "P", "Ga", "Ga", "Ga", "Ga", "As", "As", "As", "As", "Rh", "Rh", "Rh", "Rh", "Ti", "Ti", "Ti", "Ti", "Rh", "Rh", "Rh", "Rh", "Rh", "Rh", "Rh", "Rh", "Ti", "Ti", "Ti", "Ti", "Rh", "Rh", "Rh", "Rh", "Rh", "Rh", "Rh", "Rh", "Rh", "Rh", "Rh", "Rh", "Ti", "Ti", "Ti", "Ti", "Rh", "Rh", "Rh", "Rh"], "cartesian_positions_angstrom": [[3.931, 5.889, -15.945], [0.001, 1.958, -15.945], [3.931, 1.958, -15.945], [0.001, 5.889, -15.945], [5.896, 3.924, -15.932], [5.896, 7.854, -15.932], [1.966, 3.924, -15.932], [1.966, 7.854, -15.932], [3.931, 7.852, -14.291], [0.0, 3.921, -14.291], [3.931, 3.923, -14.291], [0.0, 7.854, -14.291], [5.896, 5.891, -14.026], [5.896, 1.961, -14.026], [1.966, 5.891, -14.026], [1.966, 1.961, -14.026], [5.895, 3.928, -12.617], [1.964, 7.859, -12.617], [1.964, 3.928, -12.617], [5.895, 7.859, -12.617], [3.929, 7.859, -11.174], [3.929, 3.929, -11.174], [-0.002, 3.929, -11.174], [-0.002, 7.859, -11.175], [-0.0, 1.963, -9.746], [3.93, 1.963, -9.746], [-0.0, 5.894, -9.746], [3.93, 5.894, -9.746], [5.895, 1.964, -8.305], [1.965, 1.964, -8.305], [1.965, 5.894, -8.304], [5.896, 5.894, -8.304], [5.895, -0.002, -6.964], [5.895, 3.928, -6.963], [1.965, 7.86, -6.964], [1.965, 3.928, -6.963], [0.0, 0.0, -5.61], [7.861, 3.931, -5.61], [3.93, 7.862, -5.61], [3.93, 3.931, -5.61], [0.0, 1.965, -4.171], [0.0, 5.896, -4.171], [3.93, 1.965, -4.171], [3.93, 5.896, -4.171], [5.896, 1.965, -2.731], [5.896, 5.896, -2.731], [1.965, 1.965, -2.731], [1.965, 5.896, -2.731], [5.896, 0.0, -1.39], [5.896, 3.931, -1.39], [1.965, 7.862, -1.39], [1.965, 3.931, -1.39], [0.0, 0.0, -0.048], [7.861, 3.931, -0.048], [3.93, 7.862, -0.048], [3.93, 3.931, -0.048], [0.0, 1.965, 1.39], [0.0, 5.896, 1.39], [3.93, 1.965, 1.39], [3.93, 5.896, 1.39], [5.896, 1.965, 2.83], [5.896, 5.896, 2.83], [1.965, 1.965, 2.83], [1.965, 5.896, 2.83], [5.896, 0.0, 4.172], [5.896, 3.931, 4.172], [1.965, 7.862, 4.172], [1.965, 3.931, 4.172], [0.0, 0.0, 5.513], [7.861, 3.931, 5.513], [3.93, 7.862, 5.513], [3.93, 3.931, 5.513], [-0.001, 1.965, 6.958], [-0.001, 5.896, 6.959], [3.93, 1.965, 6.958], [3.93, 5.896, 6.958], [1.965, 1.966, 8.386], [1.965, 5.897, 8.387], [5.895, 1.966, 8.387], [5.895, 5.897, 8.387], [1.965, 7.862, 9.737], [1.965, 3.93, 9.737], [5.896, 3.93, 9.738], [5.896, 7.862, 9.738], [0.001, 3.929, 11.068], [3.93, 3.929, 11.068], [0.001, 7.859, 11.068], [3.93, 7.859, 11.068], [3.928, 5.893, 12.593], [7.858, 1.962, 12.593], [-0.003, 5.893, 12.594], [3.928, 1.962, 12.593], [1.962, 5.892, 14.174], [1.962, 1.961, 14.174], [5.892, 1.961, 14.174], [5.892, 5.892, 14.174], [0.001, 3.927, 14.41], [-0.0, 7.858, 14.41], [3.931, 7.858, 14.41], [3.93, 3.928, 14.41], [3.928, 1.961, 16.054], [-0.002, 5.892, 16.054], [3.928, 5.892, 16.055], [-0.002, 1.961, 16.054], [5.892, 3.926, 16.072], [1.962, 7.857, 16.072], [1.962, 3.926, 16.072], [5.892, 7.857, 16.072], [3.929, 3.927, 17.987], [3.929, 7.858, 17.987], [-0.002, 3.927, 17.987], [-0.001, 7.857, 17.987], [5.894, 5.893, 17.95], [5.894, 1.962, 17.95], [1.964, 5.893, 17.95], [1.964, 1.962, 17.95], [5.894, 3.927, 19.815], [5.894, 7.858, 19.815], [1.964, 3.927, 19.815], [1.964, 7.858, 19.815], [3.929, 5.893, 19.823], [3.93, 1.962, 19.823], [-0.001, 5.893, 19.823], [-0.001, 1.962, 19.823], [3.928, 3.928, 21.645], [3.928, 7.858, 21.645], [-0.002, 3.927, 21.645], [-0.002, 7.859, 21.645], [5.894, 5.893, 21.693], [5.894, 1.962, 21.693], [1.964, 5.893, 21.693], [1.963, 1.962, 21.693]]}, "structure_relaxed_in_r2scan": {"lattice_angstrom": [[7.861, 0.0, 0.0], [0.0, 7.861, 0.0], [-0.004, -3.929, 39.488]], "species": ["Rh", "Rh", "Rh", "Rh", "Rh", "Rh", "Rh", "Rh", "Ti", "Ti", "Ti", "Ti", "Rh", "Rh", "Rh", "Rh", "P", "P", "P", "P", "Ga", "Ga", "Ga", "Ga", "As", "As", "As", "As", "Ga", "Ga", "Ga", "Ga", "P", "P", "P", "P", "Ga", "Ga", "Ga", "Ga", "As", "As", "As", "As", "Ga", "Ga", "Ga", "Ga", "P", "P", "P", "P", "Ga", "Ga", "Ga", "Ga", "As", "As", "As", "As", "Ga", "Ga", "Ga", "Ga", "P", "P", "P", "P", "Ga", "Ga", "Ga", "Ga", "As", "As", "As", "As", "Ga", "Ga", "Ga", "Ga", "P", "P", "P", "P", "Ga", "Ga", "Ga", "Ga", "As", "As", "As", "As", "Rh", "Rh", "Rh", "Rh", "Ti", "Ti", "Ti", "Ti", "Rh", "Rh", "Rh", "Rh", "Rh", "Rh", "Rh", "Rh", "Ti", "Ti", "Ti", "Ti", "Rh", "Rh", "Rh", "Rh", "Rh", "Rh", "Rh", "Rh", "Rh", "Rh", "Rh", "Rh", "Ti", "Ti", "Ti", "Ti", "Rh", "Rh", "Rh", "Rh"], "cartesian_positions_angstrom": [[3.931, 5.892, -15.928], [0.0, 1.961, -15.928], [3.931, 1.961, -15.928], [0.0, 5.892, -15.928], [5.896, 3.927, -15.937], [5.896, 7.858, -15.937], [1.966, 3.927, -15.937], [1.966, 7.858, -15.937], [3.931, 7.857, -14.312], [0.0, 3.926, -14.312], [3.931, 3.927, -14.312], [0.0, 7.858, -14.312], [5.896, 5.892, -14.012], [5.896, 1.961, -14.012], [1.965, 5.892, -14.012], [1.966, 1.961, -14.012], [5.896, 3.927, -12.593], [1.966, 7.858, -12.593], [1.966, 3.927, -12.593], [5.896, 7.858, -12.593], [3.931, 7.859, -11.178], [3.931, 3.928, -11.178], [0.0, 3.928, -11.178], [0.0, 7.859, -11.178], [0.0, 1.964, -9.747], [3.93, 1.964, -9.747], [0.0, 5.894, -9.748], [3.93, 5.894, -9.748], [5.896, 1.964, -8.308], [1.965, 1.964, -8.308], [1.965, 5.895, -8.308], [5.896, 5.895, -8.308], [5.896, -0.001, -6.956], [5.896, 3.93, -6.956], [1.965, 7.86, -6.956], [1.965, 3.93, -6.956], [0.0, 0.0, -5.61], [7.861, 3.931, -5.61], [3.93, 7.862, -5.61], [3.93, 3.931, -5.61], [0.0, 1.965, -4.171], [0.0, 5.896, -4.171], [3.93, 1.965, -4.171], [3.93, 5.896, -4.171], [5.896, 1.965, -2.731], [5.896, 5.896, -2.731], [1.965, 1.965, -2.731], [1.965, 5.896, -2.731], [5.896, 0.0, -1.39], [5.896, 3.931, -1.39], [1.965, 7.862, -1.39], [1.965, 3.931, -1.39], [0.0, 0.0, -0.048], [7.861, 3.931, -0.048], [3.93, 7.862, -0.048], [3.93, 3.931, -0.048], [0.0, 1.965, 1.39], [0.0, 5.896, 1.39], [3.93, 1.965, 1.39], [3.93, 5.896, 1.39], [5.896, 1.965, 2.83], [5.896, 5.896, 2.83], [1.965, 1.965, 2.83], [1.965, 5.896, 2.83], [5.896, 0.0, 4.172], [5.896, 3.931, 4.172], [1.965, 7.862, 4.172], [1.965, 3.931, 4.172], [0.0, 0.0, 5.513], [7.861, 3.931, 5.513], [3.93, 7.862, 5.513], [3.93, 3.931, 5.513], [-0.001, 1.965, 6.956], [-0.001, 5.896, 6.956], [3.929, 1.965, 6.956], [3.929, 5.896, 6.956], [1.964, 1.964, 8.402], [1.964, 5.895, 8.402], [5.894, 1.964, 8.402], [5.894, 5.895, 8.402], [1.963, 7.86, 9.746], [1.963, 3.93, 9.746], [5.893, 3.93, 9.745], [5.893, 7.86, 9.745], [-0.003, 3.929, 11.08], [3.928, 3.929, 11.08], [-0.003, 7.86, 11.08], [3.928, 7.86, 11.08], [3.927, 5.894, 12.579], [7.858, 1.963, 12.579], [-0.003, 5.894, 12.579], [3.927, 1.963, 12.579], [1.962, 5.894, 14.154], [1.962, 1.963, 14.154], [5.892, 1.963, 14.154], [5.892, 5.894, 14.154], [-0.003, 3.928, 14.447], [-0.004, 7.859, 14.447], [3.927, 7.859, 14.447], [3.927, 3.929, 14.447], [3.927, 1.963, 16.066], [-0.004, 5.894, 16.066], [3.927, 5.894, 16.066], [-0.004, 1.963, 16.066], [5.892, 3.928, 16.065], [1.961, 7.859, 16.065], [1.962, 3.928, 16.065], [5.892, 7.859, 16.065], [3.927, 3.928, 18.0], [3.927, 7.859, 18.0], [-0.004, 3.928, 18.0], [-0.003, 7.859, 18.0], [5.892, 5.894, 17.95], [5.892, 1.963, 17.95], [1.961, 5.894, 17.95], [1.962, 1.963, 17.95], [5.892, 3.928, 19.821], [5.892, 7.859, 19.821], [1.962, 3.928, 19.821], [1.962, 7.859, 19.821], [3.927, 5.894, 19.802], [3.927, 1.963, 19.802], [-0.004, 5.894, 19.802], [-0.004, 1.963, 19.802], [3.927, 3.929, 21.616], [3.927, 7.859, 21.616], [-0.004, 3.928, 21.616], [-0.004, 7.859, 21.616], [5.892, 5.894, 21.675], [5.892, 1.963, 21.675], [1.962, 5.893, 21.675], [1.962, 1.963, 21.675]]}}, {"contact_face": "(100)", "contact_strains_percent": [2.9, 2.9], "area_angstrom2": 77.2, "formula": "As25Ga45P25Rh49Ti16", "electron_barrier_eV": 1.16, "hole_barrier_eV": 0.64, "interface_energy_J_per_m2": 0.21, "k_mesh": [4, 4, 1], "largest_force_eV_per_angstrom": 0.118, "relaxation_settled": true, "thickest_mixed_layer_angstrom": 1.7, "contact_atoms": 65, "contact_atoms_over_3.6_angstrom_from_the_semiconductors": 28, "structure_from_the_learned_potential": {"lattice_angstrom": [[-7.861, 3.931, 0.0], [-3.93, -7.861, 0.0], [0.751, 3.746, 38.086]], "species": ["Ti", "Ti", "Rh", "Rh", "Ti", "Ti", "Rh", "Ti", "Rh", "Rh", "P", "Rh", "P", "Rh", "Ti", "Rh", "P", "P", "Rh", "Rh", "Rh", "Rh", "Rh", "P", "Rh", "Ga", "Ga", "Ga", "Ga", "Ga", "As", "As", "As", "As", "As", "Ga", "Ga", "Ga", "Ga", "Ga", "P", "P", "P", "P", "P", "Ga", "Ga", "Ga", "Ga", "Ga", "As", "As", "As", "As", "As", "Ga", "Ga", "Ga", "Ga", "Ga", "P", "P", "P", "P", "P", "Ga", "Ga", "Ga", "Ga", "Ga", "As", "As", "As", "As", "As", "Ga", "Ga", "Ga", "Ga", "Ga", "P", "P", "P", "P", "P", "Ga", "Ga", "Ga", "Ga", "Ga", "As", "As", "As", "As", "As", "Ga", "Ga", "Ga", "Ga", "Ga", "P", "P", "P", "P", "P", "Ga", "Ga", "Ga", "Ga", "Ga", "As", "As", "Rh", "Rh", "As", "As", "Rh", "Rh", "Rh", "As", "Rh", "Rh", "Rh", "Rh", "Ti", "Rh", "Ti", "Ti", "Ti", "Ti", "Rh", "Rh", "Rh", "Rh", "Rh", "Rh", "Rh", "Rh", "Rh", "Rh", "Ti", "Ti", "Ti", "Ti", "Ti", "Rh", "Rh", "Rh", "Rh", "Rh", "Rh", "Rh", "Rh", "Rh", "Rh", "Rh", "Rh", "Rh", "Rh", "Rh"], "cartesian_positions_angstrom": [[-2.652, -3.612, -15.77], [-8.14, -3.048, -15.72], [-2.311, -0.958, -15.689], [-4.686, 2.152, -15.69], [-5.075, -0.631, -15.653], [-5.942, -6.142, -15.703], [-11.06, -2.526, -15.613], [-7.407, 2.59, -15.616], [-5.397, -3.437, -15.601], [-7.978, -0.371, -15.24], [-9.648, -1.662, -14.146], [-0.786, 0.362, -13.676], [-5.433, 1.78, -13.67], [-7.155, -4.528, -13.626], [-4.308, -4.7, -13.623], [-3.473, 0.482, -13.598], [-5.914, -2.511, -13.607], [-2.119, -1.626, -13.593], [-9.909, -3.909, -13.303], [-7.694, 1.843, -13.153], [-6.0, -0.285, -12.959], [-1.916, -3.792, -12.882], [-7.984, -2.024, -12.664], [-5.949, -6.051, -12.44], [-4.026, -2.11, -12.392], [-11.479, -3.958, -11.403], [-8.334, -4.107, -11.352], [-7.855, 0.072, -11.226], [-4.319, 0.102, -11.192], [-3.412, -4.024, -10.957], [-7.875, -2.032, -9.853], [-7.832, 2.03, -9.762], [-3.898, -6.02, -9.747], [-4.013, 1.987, -9.721], [-3.894, -1.93, -9.718], [-5.919, -2.003, -8.359], [-5.898, -5.887, -8.336], [-9.8, -1.984, -8.31], [-1.913, -1.926, -8.293], [-5.93, 1.966, -8.244], [-9.822, -3.926, -6.93], [-1.954, -3.926, -6.976], [-5.899, -3.939, -6.975], [-5.909, -0.036, -6.968], [-1.964, 0.027, -6.957], [-7.861, -3.931, -5.61], [-7.861, 0.0, -5.61], [-3.93, -3.931, -5.61], [-3.93, 0.0, -5.61], [0.0, 0.0, -5.61], [-7.861, -1.965, -4.171], [-7.861, 1.965, -4.171], [-3.93, -1.965, -4.171], [-3.93, 1.965, -4.171], [-3.93, -5.896, -4.171], [-9.826, -1.965, -2.731], [-1.965, -1.965, -2.731], [-5.896, -1.965, -2.731], [-5.896, 1.965, -2.731], [-5.896, -5.896, -2.731], [-9.826, -3.931, -1.39], [-1.965, -3.931, -1.39], [-5.896, -3.931, -1.39], [-5.896, 0.0, -1.39], [-1.965, 0.0, -1.39], [-7.861, -3.931, -0.048], [-7.861, 0.0, -0.048], [-3.93, -3.931, -0.048], [-3.93, 0.0, -0.048], [0.0, 0.0, -0.048], [-7.861, -1.965, 1.39], [-7.861, 1.965, 1.39], [-3.93, -1.965, 1.39], [-3.93, 1.965, 1.39], [-3.93, -5.896, 1.39], [-9.826, -1.965, 2.83], [-1.965, -1.965, 2.83], [-5.896, -1.965, 2.83], [-5.896, 1.965, 2.83], [-5.896, -5.896, 2.83], [-9.826, -3.931, 4.172], [-1.965, -3.931, 4.172], [-5.896, -3.931, 4.172], [-5.896, 0.0, 4.172], [-1.965, 0.0, 4.172], [-7.861, -3.931, 5.513], [-7.861, 0.0, 5.513], [-3.93, -3.931, 5.513], [-3.93, 0.0, 5.513], [0.0, 0.0, 5.513], [-7.862, -1.966, 6.957], [-7.836, 1.961, 6.953], [-3.98, -1.957, 6.951], [-3.956, 1.969, 6.954], [-3.884, -5.906, 6.952], [-1.984, -1.964, 8.316], [-5.878, -5.897, 8.319], [-9.789, -2.034, 8.435], [-5.935, -1.898, 8.433], [-5.896, 1.966, 8.451], [-1.965, -0.002, 9.641], [-9.787, -0.0, 9.673], [-5.941, -3.93, 9.678], [-5.905, 0.032, 9.87], [-9.82, -3.966, 9.874], [-3.932, -3.926, 10.882], [-3.828, 0.202, 11.128], [-7.968, 3.731, 11.135], [-7.938, 0.51, 11.154], [-7.792, -4.442, 11.161], [-2.879, -1.758, 12.771], [-4.971, -6.101, 12.768], [-8.307, 2.187, 12.975], [-3.477, 1.728, 12.977], [-9.179, -2.852, 13.246], [-6.532, -1.088, 13.243], [-6.716, -3.536, 13.25], [-8.994, -0.407, 13.254], [-3.93, -3.928, 13.248], [-5.89, 1.955, 13.37], [-10.774, -4.168, 14.856], [-4.94, 0.228, 14.875], [-2.335, -2.64, 15.006], [-5.519, -5.224, 15.006], [-1.966, 0.002, 15.036], [-7.849, -1.971, 15.177], [-5.102, -2.435, 15.156], [-2.759, -5.428, 15.141], [-8.126, -4.664, 15.178], [-7.583, 0.721, 15.174], [-5.897, 1.966, 16.848], [-9.061, -0.38, 16.937], [-4.316, -6.718, 16.848], [-3.538, -1.146, 16.853], [-6.66, -3.564, 16.965], [-6.28, -0.791, 16.987], [-9.453, -3.147, 16.956], [-0.759, -1.514, 16.831], [-3.926, -3.937, 16.89], [-3.163, 1.516, 16.844], [-7.454, 0.83, 18.752], [-2.76, -5.519, 18.758], [-1.953, -0.012, 18.76], [-5.066, -2.354, 18.752], [-8.303, -4.737, 18.743], [-4.705, 0.452, 18.76], [-7.899, -1.97, 18.791], [-7.078, 3.512, 18.774], [-2.322, -2.709, 18.742], [-5.493, -5.183, 18.758], [-5.923, 1.994, 20.716], [-9.05, -0.38, 20.623], [-4.271, -6.707, 20.681], [-3.52, -1.178, 20.594], [-6.707, -3.546, 20.578], [-6.262, -0.765, 20.579], [-9.468, -3.191, 20.718], [-0.777, -1.565, 20.678], [-3.916, -3.935, 20.567], [-3.17, 1.59, 20.65]]}, "structure_relaxed_in_r2scan": {"lattice_angstrom": [[-7.861, 3.931, 0.0], [-3.93, -7.861, 0.0], [0.76, 3.734, 38.072]], "species": ["Ti", "Ti", "Rh", "Rh", "Ti", "Ti", "Rh", "Ti", "Rh", "Rh", "P", "Rh", "P", "Rh", "Ti", "Rh", "P", "P", "Rh", "Rh", "Rh", "Rh", "Rh", "P", "Rh", "Ga", "Ga", "Ga", "Ga", "Ga", "As", "As", "As", "As", "As", "Ga", "Ga", "Ga", "Ga", "Ga", "P", "P", "P", "P", "P", "Ga", "Ga", "Ga", "Ga", "Ga", "As", "As", "As", "As", "As", "Ga", "Ga", "Ga", "Ga", "Ga", "P", "P", "P", "P", "P", "Ga", "Ga", "Ga", "Ga", "Ga", "As", "As", "As", "As", "As", "Ga", "Ga", "Ga", "Ga", "Ga", "P", "P", "P", "P", "P", "Ga", "Ga", "Ga", "Ga", "Ga", "As", "As", "As", "As", "As", "Ga", "Ga", "Ga", "Ga", "Ga", "P", "P", "P", "P", "P", "Ga", "Ga", "Ga", "Ga", "Ga", "As", "As", "Rh", "Rh", "As", "As", "Rh", "Rh", "Rh", "As", "Rh", "Rh", "Rh", "Rh", "Ti", "Rh", "Ti", "Ti", "Ti", "Ti", "Rh", "Rh", "Rh", "Rh", "Rh", "Rh", "Rh", "Rh", "Rh", "Rh", "Ti", "Ti", "Ti", "Ti", "Ti", "Rh", "Rh", "Rh", "Rh", "Rh", "Rh", "Rh", "Rh", "Rh", "Rh", "Rh", "Rh", "Rh", "Rh", "Rh"], "cartesian_positions_angstrom": [[-2.694, -3.634, -15.754], [-8.181, -2.995, -15.73], [-2.32, -0.919, -15.681], [-4.647, 2.196, -15.646], [-5.062, -0.622, -15.67], [-5.907, -6.121, -15.736], [-11.029, -2.556, -15.609], [-7.409, 2.589, -15.647], [-5.438, -3.417, -15.616], [-7.996, -0.353, -15.213], [-9.712, -1.669, -14.096], [-0.775, 0.349, -13.679], [-5.506, 1.703, -13.709], [-7.128, -4.507, -13.606], [-4.346, -4.628, -13.598], [-3.491, 0.501, -13.614], [-5.942, -2.488, -13.633], [-2.117, -1.629, -13.608], [-9.868, -3.953, -13.335], [-7.694, 1.841, -13.13], [-6.012, -0.307, -12.898], [-1.886, -3.782, -12.869], [-8.009, -2.016, -12.681], [-5.92, -6.073, -12.492], [-4.028, -2.138, -12.439], [-11.421, -3.969, -11.389], [-8.332, -4.092, -11.326], [-7.844, 0.064, -11.179], [-4.264, 0.073, -11.18], [-3.414, -4.014, -10.958], [-7.88, -2.044, -9.826], [-7.835, 2.038, -9.735], [-3.888, -6.025, -9.752], [-4.008, 1.978, -9.708], [-3.904, -1.956, -9.709], [-5.918, -2.004, -8.347], [-5.89, -5.893, -8.335], [-9.806, -1.979, -8.292], [-1.925, -1.93, -8.284], [-5.925, 1.954, -8.23], [-9.82, -3.929, -6.925], [-1.958, -3.925, -6.964], [-5.897, -3.942, -6.97], [-5.907, -0.039, -6.957], [-1.966, 0.024, -6.952], [-7.861, -3.931, -5.61], [-7.861, 0.0, -5.61], [-3.93, -3.931, -5.61], [-3.93, 0.0, -5.61], [0.0, 0.0, -5.61], [-7.861, -1.965, -4.171], [-7.861, 1.965, -4.171], [-3.93, -1.965, -4.171], [-3.93, 1.965, -4.171], [-3.93, -5.896, -4.171], [-9.826, -1.965, -2.731], [-1.965, -1.965, -2.731], [-5.896, -1.965, -2.731], [-5.896, 1.965, -2.731], [-5.896, -5.896, -2.731], [-9.826, -3.931, -1.39], [-1.965, -3.931, -1.39], [-5.896, -3.931, -1.39], [-5.896, 0.0, -1.39], [-1.965, 0.0, -1.39], [-7.861, -3.931, -0.048], [-7.861, 0.0, -0.048], [-3.93, -3.931, -0.048], [-3.93, 0.0, -0.048], [0.0, 0.0, -0.048], [-7.861, -1.965, 1.39], [-7.861, 1.965, 1.39], [-3.93, -1.965, 1.39], [-3.93, 1.965, 1.39], [-3.93, -5.896, 1.39], [-9.826, -1.965, 2.83], [-1.965, -1.965, 2.83], [-5.896, -1.965, 2.83], [-5.896, 1.965, 2.83], [-5.896, -5.896, 2.83], [-9.826, -3.931, 4.172], [-1.965, -3.931, 4.172], [-5.896, -3.931, 4.172], [-5.896, 0.0, 4.172], [-1.965, 0.0, 4.172], [-7.861, -3.931, 5.513], [-7.861, 0.0, 5.513], [-3.93, -3.931, 5.513], [-3.93, 0.0, 5.513], [0.0, 0.0, 5.513], [-7.861, -1.965, 6.953], [-7.833, 1.962, 6.946], [-3.979, -1.958, 6.945], [-3.957, 1.969, 6.946], [-3.881, -5.904, 6.946], [-1.983, -1.955, 8.305], [-5.877, -5.907, 8.306], [-9.788, -2.033, 8.433], [-5.933, -1.898, 8.432], [-5.895, 1.965, 8.454], [-1.963, -0.001, 9.628], [-9.79, 0.008, 9.652], [-5.929, -3.94, 9.651], [-5.911, 0.028, 9.866], [-9.807, -3.96, 9.866], [-3.93, -3.93, 10.876], [-3.821, 0.211, 11.121], [-7.966, 3.72, 11.122], [-7.944, 0.489, 11.138], [-7.774, -4.418, 11.141], [-2.889, -1.735, 12.795], [-4.959, -6.122, 12.788], [-8.318, 2.16, 12.96], [-3.463, 1.767, 12.96], [-9.199, -2.876, 13.316], [-6.505, -1.06, 13.313], [-6.729, -3.51, 13.264], [-8.97, -0.424, 13.263], [-3.923, -3.928, 13.244], [-5.889, 1.96, 13.362], [-10.845, -4.217, 14.877], [-4.879, 0.282, 14.89], [-2.304, -2.668, 15.002], [-5.544, -5.194, 14.999], [-1.97, 0.003, 15.044], [-7.85, -1.971, 15.183], [-5.086, -2.453, 15.16], [-2.769, -5.412, 15.148], [-8.158, -4.68, 15.193], [-7.546, 0.739, 15.196], [-5.892, 1.972, 16.861], [-9.049, -0.377, 16.918], [-4.316, -6.709, 16.847], [-3.53, -1.149, 16.852], [-6.665, -3.563, 16.936], [-6.271, -0.776, 16.967], [-9.451, -3.16, 16.943], [-0.758, -1.508, 16.831], [-3.925, -3.939, 16.897], [-3.154, 1.515, 16.838], [-7.457, 0.832, 18.742], [-2.762, -5.537, 18.751], [-1.952, -0.014, 18.752], [-5.07, -2.352, 18.738], [-8.287, -4.737, 18.742], [-4.692, 0.435, 18.753], [-7.892, -1.971, 18.774], [-7.08, 3.535, 18.772], [-2.326, -2.73, 18.739], [-5.508, -5.164, 18.76], [-5.92, 2.001, 20.688], [-9.035, -0.386, 20.617], [-4.262, -6.71, 20.705], [-3.52, -1.192, 20.605], [-6.707, -3.531, 20.59], [-6.276, -0.764, 20.566], [-9.46, -3.191, 20.73], [-0.773, -1.555, 20.659], [-3.907, -3.935, 20.569], [-3.162, 1.579, 20.675]]}}, {"contact_face": "(111)", "contact_strains_percent": [2.9, -1.0], "area_angstrom2": 77.2, "formula": "As24Ga46P25Rh49Ti18", "electron_barrier_eV": 1.28, "hole_barrier_eV": 0.53, "interface_energy_J_per_m2": 0.43, "rough_electron_barriers_at_the_semiconductors_upper_and_lower_faces_from_the_field_in_its_middle_eV": [1.33, 1.23], "k_mesh": [6, 2, 1], "largest_force_eV_per_angstrom": 0.065, "relaxation_settled": true, "thickest_mixed_layer_angstrom": 2.2, "contact_atoms": 67, "contact_atoms_over_3.6_angstrom_from_the_semiconductors": 28, "structure_from_the_learned_potential": {"lattice_angstrom": [[3.93, 3.931, 0.0], [-11.791, 7.861, 0.0], [3.043, -0.468, 38.256]], "species": ["Ti", "Ti", "Rh", "Ti", "Rh", "Rh", "Rh", "Rh", "Rh", "Rh", "Rh", "Rh", "P", "Ti", "P", "P", "Ti", "Rh", "Rh", "Ti", "Rh", "Rh", "Rh", "Rh", "Rh", "P", "Rh", "P", "Rh", "Ga", "Ga", "Ga", "Ga", "Ga", "As", "As", "As", "As", "As", "Ga", "Ga", "Ga", "Ga", "Ga", "P", "P", "P", "P", "P", "Ga", "Ga", "Ga", "Ga", "Ga", "As", "As", "As", "As", "As", "Ga", "Ga", "Ga", "Ga", "Ga", "P", "P", "P", "P", "P", "Ga", "Ga", "Ga", "Ga", "Ga", "As", "As", "As", "As", "As", "Ga", "Ga", "Ga", "Ga", "Ga", "P", "P", "P", "P", "P", "Ga", "Ga", "Ga", "Ga", "Ga", "As", "As", "As", "As", "As", "Ga", "Ga", "Ga", "Ga", "Ga", "P", "P", "P", "P", "P", "Ga", "Ga", "Ga", "Ga", "Ga", "Rh", "Ga", "Ti", "Rh", "As", "As", "Ti", "As", "Rh", "As", "Rh", "Ti", "Rh", "Rh", "Rh", "Rh", "Rh", "Rh", "Rh", "Rh", "Rh", "Ti", "Ti", "Ti", "Ti", "Ti", "Ti", "Rh", "Rh", "Rh", "Rh", "Rh", "Rh", "Rh", "Rh", "Rh", "Ti", "Ti", "Ti", "Rh", "Rh", "Rh", "Rh", "Rh", "Rh", "Rh", "Rh", "Rh"], "cartesian_positions_angstrom": [[0.787, 6.027, -16.389], [-4.481, 7.48, -16.158], [-0.488, 1.586, -16.206], [-9.705, 8.792, -16.113], [1.475, 3.568, -16.173], [-3.842, 4.874, -16.068], [-7.759, 10.745, -16.123], [-9.067, 6.186, -16.07], [-7.048, 8.142, -16.061], [-1.748, 6.822, -15.974], [-1.296, 4.14, -16.085], [-6.467, 5.469, -15.892], [-4.899, 5.623, -14.101], [0.015, 3.345, -14.218], [-8.03, 5.428, -14.088], [-1.566, 5.504, -14.123], [-6.745, 9.759, -14.065], [-11.216, 8.319, -13.964], [-1.927, 1.513, -13.958], [-3.619, 3.461, -13.952], [-8.386, 7.63, -13.757], [-9.284, 10.355, -13.764], [-2.456, 7.912, -13.339], [-5.437, 7.67, -13.266], [-3.051, 5.369, -12.365], [-9.762, 8.538, -12.256], [-0.128, 5.298, -12.218], [1.857, 4.049, -12.135], [0.379, 2.351, -11.94], [-1.918, 3.196, -11.9], [-7.255, 7.824, -11.453], [-4.811, 3.812, -11.303], [-3.937, 7.919, -11.264], [3.8, 4.002, -10.745], [-3.978, 5.858, -9.887], [-7.826, 5.979, -9.843], [-7.773, 9.688, -9.789], [-0.124, 5.897, -9.791], [-0.027, 2.146, -9.518], [-5.922, 5.866, -8.349], [-5.835, 9.847, -8.329], [-2.061, 5.835, -8.339], [-2.097, 2.015, -8.297], [-9.751, 9.809, -8.264], [-9.81, 7.844, -6.942], [-5.907, 3.902, -6.989], [-5.872, 7.854, -6.989], [1.975, 3.948, -6.961], [-1.996, 3.938, -6.927], [-7.861, 7.862, -5.61], [-3.93, 3.931, -5.61], [-3.93, 7.862, -5.61], [0.0, 0.0, -5.61], [0.0, 3.931, -5.61], [-7.861, 9.827, -4.171], [-3.93, 5.896, -4.171], [-7.861, 5.896, -4.171], [0.0, 1.965, -4.171], [0.0, 5.896, -4.171], [-9.826, 9.827, -2.731], [-5.896, 5.896, -2.731], [-5.896, 9.827, -2.731], [-1.965, 1.965, -2.731], [-1.965, 5.896, -2.731], [-9.826, 7.862, -1.39], [-5.896, 3.931, -1.39], [-5.896, 7.862, -1.39], [1.965, 3.931, -1.39], [-1.965, 3.931, -1.39], [-7.861, 7.862, -0.048], [-3.93, 3.931, -0.048], [-3.93, 7.862, -0.048], [0.0, 0.0, -0.048], [0.0, 3.931, -0.048], [-7.861, 9.827, 1.39], [-3.93, 5.896, 1.39], [-7.861, 5.896, 1.39], [0.0, 1.965, 1.39], [0.0, 5.896, 1.39], [-9.826, 9.827, 2.83], [-5.896, 5.896, 2.83], [-5.896, 9.827, 2.83], [-1.965, 1.965, 2.83], [-1.965, 5.896, 2.83], [-9.826, 7.862, 4.172], [-5.896, 3.931, 4.172], [-5.896, 7.862, 4.172], [1.965, 3.931, 4.172], [-1.965, 3.931, 4.172], [-7.861, 7.862, 5.513], [-3.93, 3.931, 5.513], [-3.93, 7.862, 5.513], [0.0, 0.0, 5.513], [0.0, 3.931, 5.513], [-7.854, 9.823, 6.966], [-3.943, 5.896, 6.95], [-7.882, 5.904, 6.916], [-0.003, 1.962, 6.965], [0.027, 5.89, 6.947], [-1.943, 5.904, 8.352], [-5.951, 5.918, 8.357], [-9.831, 9.794, 8.402], [-5.868, 9.838, 8.4], [-1.956, 1.958, 8.431], [-5.911, 3.952, 9.681], [-5.884, 7.87, 9.715], [-2.035, 3.97, 9.749], [1.99, 3.879, 9.754], [-9.806, 7.838, 9.809], [-3.904, 7.34, 10.974], [-0.059, 4.129, 11.041], [-4.046, 4.464, 11.102], [-7.781, 8.098, 11.121], [-7.856, 11.391, 11.157], [-7.791, 9.704, 13.034], [-6.506, 4.489, 13.314], [-4.424, 6.241, 13.348], [-7.088, 6.999, 13.309], [-5.327, 8.853, 13.307], [1.656, 2.416, 13.35], [-9.723, 7.562, 13.372], [-1.882, 5.762, 13.417], [-4.027, 3.587, 13.412], [-1.568, 2.877, 13.429], [-0.507, 0.663, 13.406], [0.531, 4.778, 13.479], [-4.098, 7.742, 15.445], [-9.328, 9.023, 15.413], [-8.705, 6.395, 15.424], [-0.834, 4.454, 15.53], [-3.404, 5.17, 15.526], [-7.36, 11.006, 15.448], [1.795, 3.81, 15.513], [-6.036, 5.78, 15.528], [-2.824, 2.486, 15.579], [-6.781, 8.366, 15.594], [-0.156, 1.854, 15.682], [-1.441, 7.17, 15.756], [-8.866, 10.527, 17.691], [-7.557, 5.323, 17.749], [-2.36, 3.986, 17.804], [-10.843, 8.577, 17.678], [-5.597, 7.29, 17.724], [-0.387, 5.962, 17.806], [-1.684, 1.387, 17.74], [-8.227, 7.919, 17.685], [-2.999, 6.66, 17.761], [0.289, 3.364, 17.74], [-6.243, 9.895, 17.685], [-4.926, 4.695, 17.796], [-9.704, 7.485, 19.866], [-4.471, 6.188, 19.991], [0.752, 4.907, 19.983], [-7.745, 9.436, 19.881], [-2.509, 8.145, 19.986], [-1.216, 2.91, 19.947], [1.416, 2.217, 19.87], [-5.13, 8.773, 19.937], [-3.84, 3.54, 20.038], [3.351, 4.153, 19.875], [-7.109, 6.822, 19.923], [-1.922, 5.521, 19.994]]}, "structure_relaxed_in_r2scan": {"lattice_angstrom": [[3.93, 3.931, 0.0], [-11.791, 7.861, 0.0], [3.035, -0.47, 38.262]], "species": ["Ti", "Ti", "Rh", "Ti", "Rh", "Rh", "Rh", "Rh", "Rh", "Rh", "Rh", "Rh", "P", "Ti", "P", "P", "Ti", "Rh", "Rh", "Ti", "Rh", "Rh", "Rh", "Rh", "Rh", "P", "Rh", "P", "Rh", "Ga", "Ga", "Ga", "Ga", "Ga", "As", "As", "As", "As", "As", "Ga", "Ga", "Ga", "Ga", "Ga", "P", "P", "P", "P", "P", "Ga", "Ga", "Ga", "Ga", "Ga", "As", "As", "As", "As", "As", "Ga", "Ga", "Ga", "Ga", "Ga", "P", "P", "P", "P", "P", "Ga", "Ga", "Ga", "Ga", "Ga", "As", "As", "As", "As", "As", "Ga", "Ga", "Ga", "Ga", "Ga", "P", "P", "P", "P", "P", "Ga", "Ga", "Ga", "Ga", "Ga", "As", "As", "As", "As", "As", "Ga", "Ga", "Ga", "Ga", "Ga", "P", "P", "P", "P", "P", "Ga", "Ga", "Ga", "Ga", "Ga", "Rh", "Ga", "Ti", "Rh", "As", "As", "Ti", "As", "Rh", "As", "Rh", "Ti", "Rh", "Rh", "Rh", "Rh", "Rh", "Rh", "Rh", "Rh", "Rh", "Ti", "Ti", "Ti", "Ti", "Ti", "Ti", "Rh", "Rh", "Rh", "Rh", "Rh", "Rh", "Rh", "Rh", "Rh", "Ti", "Ti", "Ti", "Rh", "Rh", "Rh", "Rh", "Rh", "Rh", "Rh", "Rh", "Rh"], "cartesian_positions_angstrom": [[0.823, 6.06, -16.403], [-4.468, 7.493, -16.191], [-0.505, 1.606, -16.193], [-9.702, 8.815, -16.184], [1.453, 3.592, -16.159], [-3.858, 4.886, -16.119], [-7.782, 10.747, -16.123], [-9.078, 6.199, -16.073], [-7.057, 8.143, -16.08], [-1.751, 6.815, -16.007], [-1.314, 4.156, -16.062], [-6.461, 5.491, -15.882], [-4.844, 5.606, -14.141], [0.016, 3.357, -14.211], [-8.03, 5.379, -14.13], [-1.568, 5.541, -14.153], [-6.74, 9.739, -14.09], [-11.172, 8.321, -14.041], [-1.899, 1.474, -13.901], [-3.576, 3.438, -13.964], [-8.352, 7.606, -13.766], [-9.278, 10.344, -13.758], [-2.414, 7.949, -13.31], [-5.426, 7.613, -13.258], [-3.042, 5.387, -12.392], [-9.766, 8.512, -12.285], [-0.188, 5.313, -12.23], [1.784, 4.001, -12.098], [0.369, 2.219, -11.923], [-1.894, 3.204, -11.899], [-7.278, 7.845, -11.441], [-4.783, 3.835, -11.269], [-3.916, 7.93, -11.258], [3.628, 4.024, -10.625], [-3.955, 5.886, -9.86], [-7.825, 5.979, -9.839], [-7.788, 9.697, -9.77], [-0.111, 5.919, -9.781], [-0.014, 2.213, -9.495], [-5.916, 5.878, -8.34], [-5.836, 9.849, -8.322], [-2.046, 5.844, -8.322], [-2.091, 2.002, -8.28], [-9.747, 9.796, -8.245], [-9.816, 7.841, -6.933], [-5.9, 3.911, -6.983], [-5.876, 7.859, -6.984], [1.975, 3.94, -6.95], [-1.993, 3.935, -6.92], [-7.861, 7.862, -5.61], [-3.93, 3.931, -5.61], [-3.93, 7.862, -5.61], [0.0, 0.0, -5.61], [0.0, 3.931, -5.61], [-7.861, 9.827, -4.171], [-3.93, 5.896, -4.171], [-7.861, 5.896, -4.171], [0.0, 1.965, -4.171], [0.0, 5.896, -4.171], [-9.826, 9.827, -2.731], [-5.896, 5.896, -2.731], [-5.896, 9.827, -2.731], [-1.965, 1.965, -2.731], [-1.965, 5.896, -2.731], [-9.826, 7.862, -1.39], [-5.896, 3.931, -1.39], [-5.896, 7.862, -1.39], [1.965, 3.931, -1.39], [-1.965, 3.931, -1.39], [-7.861, 7.862, -0.048], [-3.93, 3.931, -0.048], [-3.93, 7.862, -0.048], [0.0, 0.0, -0.048], [0.0, 3.931, -0.048], [-7.861, 9.827, 1.39], [-3.93, 5.896, 1.39], [-7.861, 5.896, 1.39], [0.0, 1.965, 1.39], [0.0, 5.896, 1.39], [-9.826, 9.827, 2.83], [-5.896, 5.896, 2.83], [-5.896, 9.827, 2.83], [-1.965, 1.965, 2.83], [-1.965, 5.896, 2.83], [-9.826, 7.862, 4.172], [-5.896, 3.931, 4.172], [-5.896, 7.862, 4.172], [1.965, 3.931, 4.172], [-1.965, 3.931, 4.172], [-7.861, 7.862, 5.513], [-3.93, 3.931, 5.513], [-3.93, 7.862, 5.513], [0.0, 0.0, 5.513], [0.0, 3.931, 5.513], [-7.858, 9.824, 6.965], [-3.94, 5.899, 6.952], [-7.881, 5.904, 6.916], [-0.001, 1.966, 6.961], [0.037, 5.889, 6.944], [-1.933, 5.906, 8.346], [-5.949, 5.917, 8.36], [-9.835, 9.794, 8.404], [-5.872, 9.834, 8.394], [-1.949, 1.962, 8.427], [-5.912, 3.95, 9.676], [-5.888, 7.872, 9.714], [-2.024, 3.973, 9.736], [2.006, 3.89, 9.75], [-9.799, 7.832, 9.797], [-3.913, 7.315, 10.95], [-0.036, 4.127, 11.028], [-4.032, 4.452, 11.071], [-7.791, 8.105, 11.12], [-7.83, 11.342, 11.138], [-7.769, 9.678, 13.07], [-6.503, 4.486, 13.327], [-4.397, 6.233, 13.379], [-7.096, 6.978, 13.3], [-5.309, 8.835, 13.343], [1.67, 2.386, 13.364], [-9.722, 7.543, 13.398], [-1.862, 5.792, 13.408], [-4.014, 3.625, 13.401], [-1.611, 2.78, 13.446], [-0.473, 0.61, 13.375], [0.489, 4.719, 13.505], [-4.116, 7.759, 15.462], [-9.315, 9.053, 15.437], [-8.683, 6.419, 15.448], [-0.868, 4.473, 15.545], [-3.404, 5.168, 15.542], [-7.361, 11.011, 15.465], [1.815, 3.812, 15.514], [-6.037, 5.779, 15.508], [-2.839, 2.489, 15.586], [-6.792, 8.357, 15.617], [-0.173, 1.831, 15.697], [-1.443, 7.164, 15.769], [-8.866, 10.537, 17.718], [-7.559, 5.321, 17.763], [-2.364, 3.986, 17.822], [-10.838, 8.599, 17.691], [-5.601, 7.292, 17.722], [-0.393, 5.962, 17.808], [-1.686, 1.367, 17.727], [-8.232, 7.918, 17.686], [-3.002, 6.662, 17.757], [0.272, 3.365, 17.735], [-6.245, 9.902, 17.69], [-4.93, 4.697, 17.778], [-9.716, 7.504, 19.871], [-4.493, 6.204, 19.962], [0.744, 4.909, 19.98], [-7.759, 9.454, 19.883], [-2.521, 8.166, 19.971], [-1.234, 2.902, 19.926], [1.422, 2.262, 19.88], [-5.138, 8.802, 19.922], [-3.839, 3.558, 20.04], [3.35, 4.183, 19.892], [-7.132, 6.834, 19.919], [-1.94, 5.539, 19.985]]}}], "notes_on_the_results": {"notes": ["in cells 1 and 2 the two interfaces together are rich in the semiconductor's anions, as the search could choose among a face's endings and add atoms; a real contact with fewer to draw on could have another barrier", "in 2 of its 3 cells the two crystals have mixed, so the interface isn't abrupt: the barrier there is that of the mixed layer found, and not of the contact's own crystal and face, and the interface energy includes the heat of that reaction, as far as this thin cell and short search let it go", "the search could add or remove atoms at the chemical potentials given, as if from a reservoir, and the interface energy includes what that gained; had the two crystals been their only source, with pure elements left over or the alloy's proportions shifted, the same cells would give 0.68 J/m², or less if those elements reacted in turn", "along (001) this ordered alloy is a stack of pure planes, and the search tried only three of each face's four endings, so which parent compound's layer meets the contact, and a surplus of up to a plane, may come from that limit or from only a slight preference"]}, "run_times": ["structure search with the learned potential PET-MAD, 4 runs (132 to 162 atoms): 660 to 855 s each on 16 vCPUs (AMD EPYC).", "r²SCAN relaxation in our DFT code, 3 runs (132 to 162 atoms): 95 to 676 s each on 16 vCPUs (AMD EPYC).", "r²SCAN single point in our DFT code (132 atoms): 1,257 s on 16 vCPUs (Intel Xeon).", "r²SCAN single point in our DFT code (160 atoms): 282 s on 60 vCPUs (Intel Xeon).", "r²SCAN single point in our DFT code (162 atoms): 305 s on 16 vCPUs (Intel Xeon)."]}